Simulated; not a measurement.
{"formula": "KCo2Se2", "space_group": "I4/mmm", "property": "relaxed structure and formation energy", "method": {"name": "r²SCAN", "program": "dft", "known_error": "On compounds other than oxides and halides in our tests, it missed measured formation enthalpies by 0.06 eV per atom and volumes by 1.6% on average. Its competing phases and elements may have used any of our builds. Put on one zero, their energies agreed within 0.13 meV per atom in nine of ten, but about one magnetic run in fifty ended in another state."}, "notes": ["A learned potential took the relaxation's first steps, and DFT finished it. No distortion of lower symmetry was looked for, except any that an order of spins or orbitals brings, so the crystal may be unstable against one.", "The hull is built from a list of measured and predicted phases of these elements, in the same method. Most of those were relaxed by a learned potential and then loosely by DFT, which in a few left the potential's cell as it was.", "In our tests the cohesive energies of 22 transition metals missed by 0.4 eV per atom on average, and a compound carries its elements' errors in proportion.", "Our list of phases has no other structure of this formula, so none was compared.", "Its gap is called direct or indirect in the zone of the magnetic cell, which is 4 times as large as the crystal's primitive cell and folds its bands.", "r²SCAN's large moments can open a gap in a chalcogenide or pnictide of Fe, Co or Ni that is really a metal, as FeSe is, though a real gap may also be over twice as wide.", "r²SCAN can choose the wrong magnetic order, or give one to a crystal that really has none.", "r²SCAN puts the magnetic metals Cr, Fe and Co too low in energy beside many of their compounds, so this crystal's energy above the hull may be too high."], "caution": "Some of these results are doubtful; see the notes after them.", "structure": {"cell": {"a": 3.817, "c": 14.336}, "sites": [["K", "2a", 0, 0, 0], ["Co", "4d", 0, 0.5, 0.25], ["Se", "4e", 0, 0, 0.3561]], "relaxed_in": "r²SCAN", "before_relaxation": {"source": "a calculated one from the Materials Project", "space_group": "I4/mmm", "cell": {"a": 3.898, "c": 13.341}, "sites": [["K", "2a", 0, 0, 0], ["Co", "4d", 0, 0.5, 0.25], ["Se", "4e", 0, 0, 0.3491]]}}, "values": {"formation_energy_eV_per_atom": -0.604, "energy_above_hull_meV_per_atom": 45, "cohesive_energy_eV_per_atom": 3.68, "band_gap_eV": 0.47, "gap_is_direct": true, "least_direct_gap_eV": 0.47, "density_g_per_cm3": 5.01, "volume_Å3_per_atom": 20.89, "magnetic_order": "antiferromagnetic", "kind_of_order_is_decided_in_this_method": false, "net_moment_μB_per_formula_unit": 0.0, "dimensions_of_bonding": 3, "is_polar": false, "nearest_neighbours_Å": {"Co–Se": 2.44, "K–Se": 3.4}, "neighbours": {"K": "8 Se at 3.40 Å [KSe₈ cube]", "Co": "4 Se at 2.44 Å and 4 Co at 2.70 Å [CoSe₄ tetrahedron, angles 103 to 113°]", "Se": "4 Co at 2.44 Å and 4 K at 3.40 Å"}, "shortest_distances_of_other_pairs_Å": {"K–K": 3.82}, "lowest_mixture_of_other_formulas": [{"formula": "K2Co3Se4", "space_group": "Ibam", "share_of_atoms": 0.9, "formation_energy_eV_per_atom": -0.721, "structure_is_from": "our own calculations"}, {"formula": "Co", "share_of_atoms": 0.1}], "energy_above_that_mixture_meV_per_atom": 45}, "measured": ["The measured magnetic order is ferromagnetic, at 3.5 K, by magnetometry and neutron diffraction, on a powder (Taskesen et al., Chemistry of Materials, 2025).", "The measured ordered moment of its Co atoms is 0.6 ± 0.1 μB, at 3.5 K, by neutron diffraction, on a powder (Taskesen et al., Chemistry of Materials, 2025).", "The measured Curie temperature is about 78 K, by heat capacity measurements, on a single crystal (Wilfong et al., arXiv:1711.06725, 2017).", "The measured direction of the moments is in the basal plane, from the anisotropy of the magnetisation, on a single crystal (quoted by Wilfong et al., arXiv:1711.06725, 2017).", "A real order can be non-collinear, or repeat over a longer distance than any of the few arrangements that are calculated.", "An ordered moment that is measured by neutrons includes the orbital part, and in an antiferromagnet is lowered by zero-point fluctuations of the spins, while a calculated one is the spin within a sphere."], "notes_on_the_results": {"notes": ["The lowest orders lie so close that the rougher and the final runs rank them differently, so the kind of order isn't decided.", "Through its 4 Se, Co shares edges with 4 Co, and corners with 4 Co (Co–Se–Co 103°). That count leaves out K.", "The formation energy is relative to bcc K, ferromagnetic fcc Co (lower in r²SCAN than its usual form) and trigonal Se.", "The relaxed crystal is itself among the listed phases, one from the Materials Project, and the Materials Project or the COD lists a sample in its space group.", "In its magnetic order, a distortion strains the crystal by up to 0.4% and shifts atoms by up to 0.09 Å, which is averaged out in the structure that is given."]}, "run_times": {"relaxation_and_ground_state": ["r²SCAN single point, 16 runs: from 5 s (5 atoms, 400 k-points, light settings) to 34 s (5 atoms, 1,152 k-points, spin-polarised) on 4 vCPUs (AMD EPYC), summing to 4.0 min.", "r²SCAN single point, 7 runs (spin-polarised): from 13 s (20 atoms, 100 k-points, light settings) to 33 s (20 atoms, 288 k-points) on 16 vCPUs (AMD EPYC), summing to 2.2 min.", "r²SCAN relaxation, 3 runs (5 atoms, 400 k-points): from 13 s (6 steps) to 34 s (spin-polarised, 7 steps) on 4 vCPUs (AMD EPYC), summing to 63 s.", "r²SCAN relaxation (20 atoms, 48 k-points, spin-polarised, 6 steps): 23 s on 16 vCPUs (AMD EPYC).", "r²SCAN single point, 2 runs (10 atoms, 200 k-points, spin-polarised, light settings): 24 to 26 s each on 4 vCPUs (AMD EPYC).", "r²SCAN single point (10 atoms, 480 k-points, spin-polarised): 43 s on 16 vCPUs (AMD EPYC).", "r²SCAN relaxation (10 atoms, 200 k-points, spin-polarised, 5 steps): 71 s on 16 vCPUs (AMD EPYC).", "r²SCAN single point with band energies, 2 runs (20 atoms, 288 k-points, spin-polarised): 43 s (bands at 15 k-points) and 67 s (bands at 72 k-points) on 16 vCPUs (AMD EPYC).", "Together these used 2.1 vCPU-hours."]}}